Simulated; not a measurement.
{"formula": "MgPuI6", "space_group": "P-31m", "property": "altermagnetism and spin splitting", "method": {"name": "r²SCAN+rVV10", "program": "dft", "known_error": "Its classing of a given order agreed with a second analysis for all 137 antiferromagnets in our tests, so it is as sure as the calculated order and structure."}, "notes": ["These values belong to the calculated collinear order, which may well not be the real one, and another order would have others.", "The values leave out spin–orbit coupling.", "The remaining notes are on the crystal's structure and ground state.", "A partly filled 5f shell has several states in r²SCAN, and a calculation can end in one that is up to 0.1 eV per atom above the lowest, with another gap and another ranking of the magnetic orders.", "The moments on plutonium are the spins alone, without the orbital moment, which opposes the spin and is usually as large or larger. The real moments on plutonium, and their order, may be quite different, or they may vanish.", "r²SCAN puts the filled 5f levels of plutonium too high and the empty ones too low, so the real gap may be much wider than r²SCAN's, as it was by 1.5 to 2 eV in our tests of three dioxides.", "The ground state's two gaps alone don't show whether spin–orbit coupling has inverted the bands.", "r²SCAN+rVV10 can choose the wrong magnetic order, or give one to a crystal that really has none."], "caution": "The crystal's structure or ground state is in some doubt; see the notes after the results.", "values": {"is_altermagnet": false, "largest_spin_moment_within_a_sphere_μB": 4.31}, "structure": {"cell": {"a": 7.189, "c": 7.316}, "sites": [["Mg", "1a", 0, 0, 0], ["Pu", "1b", 0, 0, 0.5], ["I", "6k", 0.3237, 0, 0.2402]], "relaxed_in": "r²SCAN+rVV10", "starting_structure": "a calculated one from the Alexandria database"}, "ground_state": {"method": "r²SCAN+rVV10", "program": "dft", "energy_above_hull_meV_per_atom": 50, "magnetic_order": "antiferromagnetic"}, "notes_on_the_results": {"notes": ["In the calculated order, spins are opposed in 2/3 of the Pu–Pu pairs at 7.19 Å and in all at 7.32 Å. The real crystal's pattern can be another.", "It isn't an altermagnet, since a translation takes one spin's atoms to the other's, which makes the two spins' bands the same at every k-point. None of the orders that were searched is one.", "The remaining notes are on the crystal's structure and ground state.", "The crystal's relaxation began in space group C2/m with 8 atoms in the primitive cell, and ended within 0.03 Å of the higher symmetry of space group P-31m.", "Relaxing the crystal in its magnetic order failed or led to another order, so its structure is not its own minimum."]}}